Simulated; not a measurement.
{"material": "amorphous Si₅₈Ca₂₃B₁₂Al₇ oxide", "family": "silicate glasses and oxynitrides", "design": {"base": "Si", "second": "Ca", "second_percent": 23, "third": "Al", "third_percent": 7, "fourth": "B", "fourth_percent": 12, "nitrogen": 0}, "nominal_atomic_percent": {"Al": 2.62, "B": 4.49, "Ca": 8.6, "O": 62.62, "Si": 21.68}, "method": "One cell of this glass, which learned potentials quenched from the melt and DFT then relaxed. One cell's values scatter about the glass's. Springs kept the hot anions from pairing. So fast a quench leaves more disorder than a real glass has, and the composition may really crystallise or unmix. VASP then calculated the cells in r²SCAN+rVV10 at one k-point, without spin. A cell counts as relaxed if no force is over 0.15 eV/Å. A learned potential proposes how the ions follow a strain or a field, and directions in which it slides are pinned. That can leave one cell's modulus a fifth too high. The moduli are Voigt's averages, an upper bound. Neighbours are counted within 1.32 times the cation's usual distance to its three nearest anions, and their means are over the cations. The mean bond length averages each kind of bond's median. The formation energy is from the elements' crystals and molecules, whose runs had their own cutoff and k-meshes, with no correction. The electrons' responses are plain r²SCAN's. The spectrum is of independent electrons on a finer mesh, with the empty bands raised by HSE06's shift. Tauc's line is fitted where α is 30,000 to 200,000 per cm, and no gap is given where it ends well below the cells' lowest transitions. The index is at 633 nm, from ε∞ in a finite field, with that spectrum's dispersion.", "check_against_measurements": {"summary": "Against measurements on dense films and bulk glasses of oxides and oxynitrides, this method's mean error, and its root-mean-square error in a change, were: density 1% low and 5% (45 cases); Young's modulus 18% low and 21% (29 cases); index 1% high and 3% (34 cases); dielectric constant κ 3% low and 37% (76 cases); Tauc gap 13% low and 23% (31 cases, and 1 with no value). Over amorphous materials of all sorts, they were 1% high and 2% for 50 bond lengths, and 1% high and 13% for 53 coordination numbers. No formation energy or thermal conductivity was compared.", "properties": {"density": {"bar": "met", "least_change_taken_as_resolved": "12%"}, "Young's modulus": {"bar": "missed, with an error in a change of 21% (23% among films), against a bar of 11% and 64% for predicting no change", "least_change_taken_as_resolved": "26%"}, "refractive index": {"bar": "missed, with an error in a change of 4.1% among films, against a bar of 3.5% and 19% for predicting no change", "least_change_taken_as_resolved": "7%"}, "dielectric constant κ": {"bar": "missed, with an error in a change of 37% (45% among films), against a bar of 15% and 90% for predicting no change", "least_change_taken_as_resolved": "57%"}, "Tauc gap": {"bar": "missed, with an error in a change of 23%, against a bar of 9% and 39% for predicting no change", "least_change_taken_as_resolved": "26%"}, "mean bond length": {"bar": "missed, with an error in a change of 2.7% among films, against a bar of 2% and 22% for predicting no change", "least_change_taken_as_resolved": "4%"}, "mean coordination number": {"bar": "missed, with an error in a change of 13% (15% among films), against a bar of 10% and 69% for predicting no change", "least_change_taken_as_resolved": "17%"}}}, "atoms_in_the_cell": {"Al": 3, "B": 5, "Ca": 8, "O": 62, "Si": 21}, "density_g_per_cm3": 2.56, "youngs_modulus_gpa": 72.555, "mean_coordination": 4.405, "mean_bond_length_angstrom": 1.849, "formation_energy_ev_per_atom": -3.029, "static_dielectric_constant": 6.474, "refractive_index": 1.558, "tauc_gap_ev": 6.748, "bulk_modulus_gpa": 47.759, "shear_modulus_gpa": 29.096, "electronic_dielectric_constant": 2.396, "hse06_gap_between_levels_at_gamma_ev": 5.551, "failures": [], "structure_from_the_learned_potential": {"cubic_cell_side_angstrom": 10.996, "positions_angstrom": {"Al": [[8.979, 5.479, 10.924], [0.65, 7.437, 7.197], [3.135, 1.732, 9.78]], "B": [[1.175, 4.779, 5.977], [0.212, 5.543, 1.228], [1.849, 3.031, 5.633], [5.498, 4.999, 5.085], [6.164, 3.166, 6.96]], "Ca": [[9.597, 8.545, 1.849], [1.141, 6.497, 3.794], [0.809, 3.804, 9.083], [6.81, 6.692, 7.752], [3.611, 0.568, 6.041], [7.748, 2.998, 9.363], [0.939, 7.388, 10.224], [9.099, 8.019, 5.481]], "O": [[1.001, 6.079, 6.061], [7.634, 1.575, 4.585], [5.788, 8.58, 2.09], [3.248, 3.366, 9.085], [5.732, 6.356, 5.259], [5.806, 4.896, 1.519], [7.997, 4.678, 3.051], [5.354, 1.953, 7.033], [2.48, 10.128, 4.877], [1.345, 3.743, 6.872], [1.398, 4.167, 4.743], [10.407, 8.578, 7.875], [3.825, 0.654, 8.615], [6.341, 10.958, 2.961], [10.601, 0.941, 0.78], [6.266, 1.448, 9.559], [3.206, 4.551, 0.99], [3.25, 9.281, 1.742], [0.06, 6.115, 8.435], [6.05, 4.022, 5.809], [8.436, 5.996, 9.363], [10.683, 1.911, 3.304], [10.776, 5.218, 10.945], [5.872, 10.498, 7.682], [9.801, 1.983, 5.829], [6.73, 2.514, 2.27], [8.909, 6.072, 6.817], [7.362, 8.571, 6.668], [4.877, 5.214, 10.084], [8.042, 4.031, 0.452], [0.871, 9.141, 2.945], [8.773, 6.483, 1.358], [8.067, 9.002, 3.454], [1.215, 9.961, 0.289], [4.939, 7.67, 8.439], [10.603, 4.867, 2.301], [5.848, 4.028, 8.151], [8.133, 9.614, 8.91], [3.608, 1.955, 0.441], [1.248, 2.895, 1.288], [8.212, 0.121, 6.728], [1.398, 1.37, 9.842], [5.576, 8.978, 4.61], [2.149, 7.718, 8.171], [3.66, 7.671, 6.09], [0.992, 6.618, 1.439], [10.431, 10.724, 9.401], [1.335, 1.726, 5.434], [4.148, 6.938, 0.909], [3.171, 2.82, 2.937], [9.95, 8.436, 10.543], [1.695, 0.52, 2.296], [7.578, 2.718, 7.043], [3.281, 2.899, 5.603], [3.846, 7.379, 3.502], [3.639, 5.54, 7.719], [0.527, 8.339, 5.472], [9.775, 6.793, 3.732], [10.803, 10.73, 4.766], [4.646, 4.608, 4.072], [5.082, 1.818, 4.23], [9.676, 3.932, 8.559]], "Si": [[0.436, 0.259, 10.515], [9.698, 9.254, 9.169], [2.882, 3.011, 1.382], [6.484, 1.468, 3.484], [9.232, 5.689, 2.734], [7.138, 4.012, 1.814], [9.536, 5.508, 8.17], [6.538, 9.383, 3.319], [3.639, 7.225, 7.694], [4.266, 8.057, 2.056], [4.544, 5.393, 0.641], [5.423, 0.919, 8.352], [4.363, 4.484, 8.719], [8.251, 1.602, 6.078], [0.51, 1.619, 1.961], [10.885, 1.352, 4.831], [1.017, 9.625, 4.636], [1.807, 9.969, 1.839], [4.073, 3.093, 4.212], [7.373, 9.921, 7.487], [4.716, 7.627, 4.895]]}}, "structure_relaxed_by_dft": {"cubic_cell_side_angstrom": 10.973, "positions_angstrom": {"Al": [[8.966, 5.475, 10.906], [0.644, 7.426, 7.187], [3.13, 1.721, 9.762]], "B": [[1.161, 4.764, 5.98], [0.231, 5.516, 1.238], [1.85, 3.025, 5.631], [5.502, 4.992, 5.058], [6.157, 3.16, 6.937]], "Ca": [[9.575, 8.532, 1.85], [1.157, 6.468, 3.802], [0.805, 3.781, 9.09], [6.789, 6.658, 7.743], [3.585, 0.566, 6.029], [7.72, 2.998, 9.347], [0.961, 7.36, 10.218], [9.086, 8.012, 5.474]], "O": [[0.99, 6.065, 6.067], [7.618, 1.566, 4.579], [5.793, 8.544, 2.088], [3.249, 3.355, 9.071], [5.727, 6.353, 5.236], [5.8, 4.913, 1.522], [7.972, 4.679, 3.066], [5.34, 1.951, 7.009], [2.492, 10.104, 4.829], [1.342, 3.726, 6.875], [1.387, 4.159, 4.739], [10.358, 8.56, 7.831], [3.799, 0.654, 8.577], [6.343, 10.935, 2.933], [10.556, 0.945, 0.772], [6.232, 1.452, 9.539], [3.205, 4.539, 0.976], [3.256, 9.285, 1.741], [0.056, 6.111, 8.431], [6.057, 4.017, 5.783], [8.414, 5.974, 9.343], [10.641, 1.918, 3.3], [10.758, 5.202, 10.927], [5.851, 10.473, 7.653], [9.791, 1.974, 5.831], [6.708, 2.518, 2.263], [8.89, 6.045, 6.793], [7.336, 8.531, 6.653], [4.878, 5.213, 10.058], [8.033, 4.027, 0.458], [0.867, 9.118, 2.933], [8.764, 6.472, 1.369], [8.063, 8.984, 3.464], [1.205, 9.943, 0.29], [4.937, 7.679, 8.416], [10.579, 4.849, 2.311], [5.841, 4.029, 8.126], [8.102, 9.585, 8.895], [3.593, 1.937, 0.449], [1.229, 2.907, 1.274], [8.198, 0.103, 6.712], [1.39, 1.373, 9.827], [5.561, 8.977, 4.6], [2.142, 7.716, 8.162], [3.643, 7.651, 6.071], [1.025, 6.582, 1.447], [10.405, 10.694, 9.373], [1.345, 1.715, 5.415], [4.123, 6.936, 0.888], [3.134, 2.821, 2.941], [9.938, 8.397, 10.512], [1.675, 0.533, 2.289], [7.567, 2.704, 7.035], [3.283, 2.906, 5.603], [3.838, 7.366, 3.487], [3.629, 5.541, 7.71], [0.543, 8.319, 5.468], [9.778, 6.792, 3.736], [10.785, 10.7, 4.75], [4.644, 4.598, 4.047], [5.067, 1.807, 4.214], [9.661, 3.912, 8.548]], "Si": [[0.426, 0.259, 10.491], [9.67, 9.224, 9.145], [2.866, 3.005, 1.38], [6.471, 1.462, 3.471], [9.218, 5.679, 2.752], [7.124, 4.016, 1.819], [9.519, 5.488, 8.15], [6.531, 9.365, 3.31], [3.632, 7.227, 7.681], [4.262, 8.049, 2.039], [4.537, 5.392, 0.638], [5.4, 0.913, 8.325], [4.357, 4.477, 8.699], [8.241, 1.588, 6.07], [0.489, 1.632, 1.952], [10.864, 1.345, 4.821], [1.024, 9.597, 4.615], [1.807, 9.958, 1.839], [4.062, 3.086, 4.2], [7.347, 9.884, 7.469], [4.704, 7.623, 4.88]]}}, "run_times": ["melt and quench on the learned potential PET-MAD-S 1.6 (with VASP's single points, to correct its pressure), 6 runs (99 to 104 atoms): 6,591 to 7,510 s each on 4 vCPUs (AMD EPYC).", "r²SCAN+rVV10 relaxation in VASP, 6 runs (99 to 104 atoms): 354 to 1,878 s each on 16 vCPUs (AMD EPYC, Intel Xeon).", "r²SCAN response to a field in VASP, 4 runs (99 to 104 atoms): 1,113 to 4,263 s each on 16 vCPUs (AMD EPYC, Intel Xeon).", "r²SCAN+rVV10 force constants in VASP, 4 runs (99 to 104 atoms): 645 to 922 s each on 16 vCPUs (AMD EPYC).", "r²SCAN+rVV10 elastic constants in VASP, 6 runs (99 to 104 atoms): 843 to 1,816 s each on 16 vCPUs (AMD EPYC, Intel Xeon).", "HSE06 levels in VASP, 4 runs (99 to 104 atoms): 145 to 244 s each on 16 vCPUs (AMD EPYC, Intel Xeon).", "r²SCAN optical spectrum in VASP, 4 runs (99 to 104 atoms): 596 to 1,289 s each on 16 vCPUs (AMD EPYC, Intel Xeon).", "r²SCAN response to a field in VASP (again, by damped steps, as the Born charges had missed their sum rule) (104 atoms): 2,692 s on 16 vCPUs (AMD EPYC)."]}